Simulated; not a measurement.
{"title": "HF turning AsH₂ into AsH₃, on bare GaAs(110) (after 2 HF)", "sort": "an anion's removal by an acid", "process": "chemical etching, by neutral molecules or atoms in a vacuum, with no ions, light or solvent", "equation": "*Ga + *AsH₂ + HF(g) → *Ga–F + AsH₃(g)", "notation": "A star marks an atom that is bound to the rest of the solid, a dot a dangling bond, and (g) one molecule or atom in the gas. A cation is written with every halogen that touches it, shared ones included, and without its other anions, so that isn't its valence.", "surface": "bare GaAs(110). The surface had already been through *Ga + *As + HF(g) → *Ga–F + *As–H. Then came *Ga + *AsH + HF(g) → *Ga–F + *AsH–H. Each earlier step gave the lowest such product that a search found, whatever its barrier.", "molecules": ["HF, hydrogen fluoride"], "series": [{"series": "A molecule parts over two of the surface's atoms (the etchant: HF; the proton's relay: none; the earlier steps: 2 × HF on one anion; the atoms to which its halves are drawn: a cation and AsH₂)", "what_changes": "the surface and its site", "here": "bare GaAs(110); Ga and AsH₂"}, {"series": "A molecule parts over two of the surface's atoms (the etchant: HX; the proton's relay: none; the surface: bare GaAs(110); the earlier steps: 2 × HX on one As; the atoms to which its halves are drawn: Ga and AsH₂)", "what_changes": "the halogen X", "here": "F"}], "method": {"slab": "The slab was cut from the bulk crystal, with 5 atomic layers and a bare, relaxed back. The lowest 2 are held. For this record DFT relaxed all but the 24 held atoms of the slab's 64 (Ga₃₀As₃₀H₂F₂), in a periodic cell of 11.98 by 11.30 Å at 90° (1.35 nm²) that is 25 Å high. The cell's sides and the held atoms' places were set beforehand, with our DFT code, another plane-wave PAW code.", "dft": "Plane-wave PAW DFT in VASP 6.6.1, with a cutoff of 500 eV, a 2×2 mesh of k-points shifted from Γ by 0.5 and 0.5 of a step, Gaussian smearing of 0.01 eV and a dipole correction. Each gas is one molecule in a box, at the same cutoff. The PAW datasets are VASP's As_GW, As_d, F_GW_new, Ga_d and H_GW, whose projectors are applied in real space on slabs. Of an element's two, the one with the d shell as valence is for its atoms in the bonds that the search named, those that leave, those bound to N, O or F before the step, and a gas's. Structures were converged on r²SCAN+rVV10's own forces, to 0.045 eV/Å unless a doubt says otherwise, by our optimiser, in which a learned potential only chooses the next point. A few later relaxations took BFGS steps instead. Each energy is then a single point from a fresh start, with its total moment held at a whole number. Where a closed shell on a slab had orbitals that polarise easily, or a narrow gap, a start with opposed moments was tried too, and a triplet if that won, if the gap was narrow or, in r²SCAN+rVV10, if one atom had filled and empty levels close together. A molecule with a small gap was tried at other total moments. Other methods began from r²SCAN+rVV10's moments, and on a slab kept an open shell's total. The lowest state is given, and that search can miss a lower one. The values in HSE06-D3(BJ), rev-vdW-DF2 and RPBE are such single points on r²SCAN+rVV10's structures, and not those methods' own minima or saddles. RPBE has no dispersion term, so can put a state that dispersion binds, as it does a large adsorbed molecule, far too high. Short launches in RPBE start each run, seed its spins, and print the charges of r²SCAN+rVV10's orbitals, which they then hold still. Their energies and forces, of which VASP can warn, aren't used. HSE06's exact exchange is on VASP's coarser grid (PRECFOCK = Fast), which by an estimate puts about 1% of such cases off by 0.02 to 0.05 eV, or over 10% of a small value.", "search": "Paths were searched with the potential PET-MAD (PET-MAD-S 1.6, learned from r²SCAN without spin), with D3(BJ) added. From 2 choices of reacting atoms it relaxed 96 poses with the bonds half made, tried to climb from 3 of them to saddles, and drove the bonds from 10 other starts, and found 12 paths, repeats included. The choices were of these sorts: over two bonded atoms; over two atoms that aren't bonded. 4 of the lowest paths were then tried in DFT. The record gives one that runs downhill from the gas if there is one, and otherwise the lowest, preferring those without side reactions. Each saddle has a negative curvature in DFT, and was followed down on both sides. A lower path, or another reaction altogether, may exist. Any barrier between the gas and the path's start wasn't searched for in DFT. Beside those counts, a second search from 22 new starts, with another learned potential, offered DFT two further paths. The path that is given came from it. The lowest product was also sought by a second search, from new starts. DFT also relaxed another form of the surface before the step, which a later test had reached.", "zero_point_terms": "They are harmonic, from the vibrations of 13 atoms at and around the reacting bonds, with all the others held. DFT's are from central differences of 0.03 Å, which soften the turning of an X–H, so that a free H₂'s or HF's reads up to about 200i cm⁻¹. "}, "known_errors": ["This sort of step hasn't been checked against measurements. Where 17 saddles from the same search were set against experiments, mostly for small molecules on silicon and metals, r²SCAN+rVV10's energy from the gas was off by 0.38 eV on average (70% of their mean size), and too low in 16. These checks, and any counts of repeated searches, are from calculations in our DFT code, another code. The quickest 26 of 28 steps that were searched afresh in both codes had the same sort of outcome, though in one a search found only a part of the path. Their r²SCAN+rVV10 barriers and other energies differed by a mean 0.018 eV (under 2%), and by at most 0.05 eV but for two reaction energies (0.13 and 0.28 eV), whose searches probably found different products. The other 2 weren't compared.", "In a random 44 steps with a whole barrier, a harder search from another seed moved that by a mean 0.04 eV (3%), and lowered no highest saddle by over 0.05 eV, but in two it found only a barrier 0.3 or 0.5 eV (5 or 48%) higher. Of eight with a partial or stray path, it lowered one by 1.05 eV (75% of those barriers' mean). Of 11 with no barrier, it gave a saddle in one. ", "Energies are electronic ones, extrapolated to no smearing, with no zero-point, thermal or entropy terms and no spin–orbit coupling. They hold for this slab and coverage, and the slab's size wasn't varied for this case.", "A surface that earlier steps prepared may not be in its lowest form. "], "reacting_bonds": {"mechanism_searched": "The molecule's F goes to Ga. Its H goes to AsH₂, which leaves as AsH₃.", "site_and_mechanism": "over two atoms that aren't bonded", "bonds_to_form": ["Ga49–F65", "As55–H66"], "bonds_to_break": ["F65–H66"], "bonds_free_to_break_or_stay": ["As55–Ga51"]}, "outcome": "One saddle was found on the path. The step's largest rise is from the path's end to the products apart.", "values": [{"quantity": "barrier", "definition": "The energy of the saddle less that of the path's start.", "eV": {"r²SCAN+rVV10": 0.08, "HSE06-D3(BJ)": 0.12, "rev-vdW-DF2": 0.09, "RPBE": 0.15}, "agreement": "The slab's 3 methods with dispersion span 0.04 eV.", "zero_point_term_to_add_eV": {"r²SCAN+rVV10": -0.09}}, {"quantity": "saddle's energy from the gas", "definition": "The energy of the saddle less that of the reactants apart. It's negative where the saddle lies below the gas's level.", "eV": {"r²SCAN+rVV10": -0.41, "HSE06-D3(BJ)": -0.26, "rev-vdW-DF2": -0.2, "RPBE": 0.26}, "agreement": "The slab's 3 methods with dispersion agree on the sign, and span 0.21 eV, or 51% of r²SCAN+rVV10's value. RPBE, without dispersion, has the opposite sign to r²SCAN+rVV10.", "zero_point_term_to_add_eV": {"r²SCAN+rVV10": -0.04}}, {"quantity": "reverse barrier", "definition": "The energy of the saddle less that of the path's end.", "eV": {"r²SCAN+rVV10": 0.43, "HSE06-D3(BJ)": 0.42, "rev-vdW-DF2": 0.39, "RPBE": 0.35}, "agreement": "The slab's 3 methods with dispersion span 0.04 eV, or 9% of r²SCAN+rVV10's value.", "zero_point_term_to_add_eV": {"r²SCAN+rVV10": -0.1}}, {"quantity": "largest rise", "definition": "Each method's own largest rise from one state to a later one, between the reactants and the products, among the states that it calculated. In r²SCAN+rVV10 it's from the path's end to the products apart. In r²SCAN+rVV10 its surface after the step lies 0.40 eV above the lowest product found, so a better way to the gas may need up to that much less.", "eV": {"r²SCAN+rVV10": 1.11, "HSE06-D3(BJ)": 1.24, "rev-vdW-DF2": 0.86, "RPBE": 0.27}, "agreement": "The slab's 3 methods with dispersion span 0.38 eV, or 34% of r²SCAN+rVV10's value.", "zero_point_term_to_add_eV": {"r²SCAN+rVV10": -0.09}}, {"quantity": "adsorption energy", "definition": "The energy of the path's start less that of the reactants apart. It's negative where the gas binds, before it reacts. Only places near the reacting sites were searched.", "eV": {"r²SCAN+rVV10": -0.5, "HSE06-D3(BJ)": -0.38, "rev-vdW-DF2": -0.29, "RPBE": 0.11}, "agreement": "The slab's 3 methods with dispersion agree on the sign, and span 0.21 eV, or 42% of r²SCAN+rVV10's value. RPBE, without dispersion, has the opposite sign to r²SCAN+rVV10.", "zero_point_term_to_add_eV": {"r²SCAN+rVV10": 0.06}}, {"quantity": "reaction energy"}, {"quantity": "reaction energy to the lowest product found"}, {"quantity": "reaction energy before anything leaves"}, {"quantity": "desorption energy of what leaves", "definition": "The energy of the products apart less that of the path's end. It includes the surface's relaxation afterwards, and no barrier to it was searched for. In r²SCAN+rVV10 its surface after the step lies 0.40 eV above the lowest product found, so a better way to the gas may need up to that much less.", "eV": {"r²SCAN+rVV10": 1.11, "HSE06-D3(BJ)": 1.24, "rev-vdW-DF2": 0.86, "RPBE": 0.27}, "agreement": "The slab's 3 methods with dispersion agree on the sign, and span 0.38 eV, or 34% of r²SCAN+rVV10's value. RPBE, without dispersion, has the same sign as r²SCAN+rVV10.", "zero_point_term_to_add_eV": {"r²SCAN+rVV10": -0.09}}, {"quantity": "reaction energy, from a lower form of the surface"}], "rate_constants": {"about": "log₁₀ of rates in s⁻¹ over one saddle at one site, by harmonic transition-state theory. Each takes its method's energies, and r²SCAN+rVV10's quantum vibrations of the atoms that the zero-point terms cover, with those under 50 cm⁻¹ raised to that. The spread is that of the methods with dispersion. It isn't the whole error, since tunnelling, other paths, anharmonic motion and the other atoms' entropy are left out. None is given where a barrier is too low for the theory, or from a molecule that the method binds by under 3kT. They haven't been checked against measurements, and aren't rates of growth or etching.", "tables": [{"of": "From the gas over the saddle. It's for a free site and an ideal gas at 1 Torr, and holds while adsorbed molecules mostly desorb again. None is given where they would mostly fill the site. The products lie above this saddle, so the whole step can be far slower.", "rates": [{"celsius": 250, "log10_per_second": {"r²SCAN+rVV10": null, "HSE06-D3(BJ)": null, "rev-vdW-DF2": 4.8, "RPBE": 0.4}}, {"celsius": 600, "log10_per_second": {"r²SCAN+rVV10": null, "HSE06-D3(BJ)": 4.3, "rev-vdW-DF2": 3.9, "RPBE": 1.3}}]}, {"of": "Backwards from the path's end over the saddle. The molecule can desorb instead, so this doesn't rank gases by how readily they react.", "rates": [{"celsius": 25, "log10_per_second": {"r²SCAN+rVV10": 6.9, "HSE06-D3(BJ)": 7.1, "rev-vdW-DF2": 7.6, "RPBE": 8.3}, "spread_in_decades": 0.7}, {"celsius": 250, "log10_per_second": {"r²SCAN+rVV10": 9.5, "HSE06-D3(BJ)": 9.6, "rev-vdW-DF2": 9.9, "RPBE": 10.3}, "spread_in_decades": 0.4}, {"celsius": 600, "log10_per_second": {"r²SCAN+rVV10": 11.0, "HSE06-D3(BJ)": 11.0, "rev-vdW-DF2": 11.2, "RPBE": null}, "spread_in_decades": 0.2}]}]}, "states": {"about": "All of these are r²SCAN+rVV10's, unless a key names another method. An atom's number is its place in the cell, and a bonded neighbour is any atom within about 1.3 times the sum of the covalent radii, which at a saddle can be a mere contact. Energies count from the surface before the step, with any arriving gas far away. An imaginary wavenumber is from DFT's curvature along a direction that the optimiser's model gave, so its size is roughly a lower limit. Stiff vibrations are the harmonic ones above 1300 cm⁻¹, of the atoms around the reacting bonds alone. A slab's gap and edges are those of the whole thin slab at its k-points, surface states and underside included, so they aren't the material's own. Those points omit Γ, so they can overstate even the slab's gap, and serve only to compare states. Where a molecule has no bound empty level, its LUMO is a state of its box. The dipole is the whole cell's, and is positive where its positive end is on top. Bader's charges are from VASP's smooth valence density, in basins that critic2 found, and in tests lay up to 0.23 e from those of our DFT code (about 6% of Si's, and 10% of H's). ", "in_order": [{"state": "the surface before the step", "is": "a minimum", "lengths_Å": {"As55–Ga51": 2.41}, "stiff_vibrations_per_cm": [2126, 2176], "bonded_neighbours_Å": {"Ga49": "F61 1.77, As59 2.37, As43 2.39", "Ga51": "F63 2.11, As55 2.41, As57 2.45, As45 2.48", "As55": "H62 1.52, H64 1.53, Ga51 2.41"}, "bader_charges_e": {"Ga49": 1.05, "Ga51": 0.86, "As55": 0.34}, "gap_eV": {"r²SCAN+rVV10": 1.72, "HSE06-D3(BJ)": 2.08}, "band_edges_from_the_vacuum_eV": {"r²SCAN+rVV10": {"highest_filled": -5.9, "lowest_empty": -4.17}, "HSE06-D3(BJ)": {"highest_filled": -6.09, "lowest_empty": -4.0}}, "dipole_e_Å": -0.27}, {"state": "the arriving gas", "is": "a molecule of HF", "lengths_Å": {"F65–H66": 0.92}, "stiff_vibrations_per_cm": [4055], "bonded_neighbours_Å": {"F65": "H66 0.92", "H66": "F65 0.92"}, "bader_charges_e": {"F65": -0.77, "H66": 0.77}, "homo_lumo_gap_eV": {"r²SCAN+rVV10": 9.72, "HSE06-D3(BJ)": 10.73}}, {"state": "the path's start", "is": "a minimum", "energy_eV": -0.5, "lengths_Å": {"Ga49–F65": 2.1, "As55–H66": 1.99, "F65–H66": 1.0, "As55–Ga51": 2.44}, "stiff_vibrations_per_cm": [2224, 2258, 2577], "bonded_neighbours_Å": {"Ga49": "F61 1.78, F65 2.10, As59 2.38, As43 2.45", "Ga51": "F63 2.05, As57 2.40, As45 2.43, As55 2.44", "As55": "H62 1.50, H64 1.51, Ga51 2.44", "F65": "H66 1.00, Ga49 2.10", "H66": "F65 1.00"}, "bader_charges_e": {"Ga49": 1.2, "Ga51": 0.9, "As55": 0.2, "F65": -0.77, "H66": 0.66, "sum over the atoms from the gas": -0.11}, "gap_eV": {"r²SCAN+rVV10": 1.74, "HSE06-D3(BJ)": 2.1}, "dipole_e_Å": -0.07}, {"state": "the saddle", "is": "a saddle", "energy_eV": -0.41, "lengths_Å": {"Ga49–F65": 1.9, "As55–H66": 1.64, "F65–H66": 1.28, "As55–Ga51": 2.46}, "angles_deg": {"H66–F65–Ga49": 116, "F65–H66–As55": 155, "Ga51–As55–H66": 100}, "imaginary_wavenumber_per_cm": 428, "stiff_vibrations_per_cm": [2259, 2287], "bonded_neighbours_Å": {"Ga49": "F61 1.79, F65 1.90, As59 2.39, As43 2.49", "Ga51": "F63 2.01, As57 2.38, As45 2.41, As55 2.46", "As55": "H62 1.49, H64 1.50, H66 1.64, Ga51 2.46", "F65": "Ga49 1.90", "H66": "As55 1.64"}, "bader_charges_e": {"Ga49": 1.3, "Ga51": 0.93, "As55": 0.34, "F65": -0.73, "H66": 0.32}, "gap_eV": {"r²SCAN+rVV10": 1.75, "HSE06-D3(BJ)": 2.11}, "dipole_e_Å": 0.02}, {"state": "the path's end", "is": "a minimum", "energy_eV": -0.84, "lengths_Å": {"Ga49–F65": 1.82, "As55–H66": 1.5, "F65–H66": 2.53, "As55–Ga51": 2.53}, "stiff_vibrations_per_cm": [2212, 2253, 2295], "bonded_neighbours_Å": {"Ga49": "F61 1.81, F65 1.82, As59 2.40, As43 2.49", "Ga51": "F63 1.94, As57 2.39, As45 2.41, As55 2.53", "As55": "H64 1.49, H66 1.50, H62 1.51, Ga51 2.53", "F65": "Ga49 1.82", "H66": "As55 1.50"}, "bader_charges_e": {"Ga49": 1.35, "Ga51": 0.97, "As55": 0.77, "F65": -0.77, "H66": -0.1}, "gap_eV": {"r²SCAN+rVV10": 1.76, "HSE06-D3(BJ)": 2.12}, "dipole_e_Å": 0.06}, {"state": "the surface after the step", "is": "a minimum", "lengths_Å": {"Ga49–F65": 1.81}, "bonded_neighbours_Å": {"Ga49": "F61 1.79, F65 1.81, As59 2.45, As43 2.47", "Ga51": "F63 1.91, As57 2.38, As45 2.39", "F65": "Ga49 1.81"}, "bader_charges_e": {"Ga49": 1.4, "Ga51": 0.98, "F65": -0.76}, "gap_eV": {"r²SCAN+rVV10": 1.71, "HSE06-D3(BJ)": 2.07}, "band_edges_from_the_vacuum_eV": {"r²SCAN+rVV10": {"highest_filled": -6.0, "lowest_empty": -4.29}, "HSE06-D3(BJ)": {"highest_filled": -6.18, "lowest_empty": -4.11}}, "dipole_e_Å": -0.36}, {"state": "the leaving gas", "is": "a molecule of AsH₃", "lengths_Å": {"As55–H66": 1.52}, "stiff_vibrations_per_cm": [2181, 2198, 2200], "bonded_neighbours_Å": {"As55": "H62 1.52, H64 1.52, H66 1.52", "H66": "As55 1.52"}, "bader_charges_e": {"As55": 0.73, "H66": -0.24}, "homo_lumo_gap_eV": {"r²SCAN+rVV10": 6.76, "HSE06-D3(BJ)": 6.84}}]}, "structures": {"about": "Positions in Å of the reacting groups and the atoms that hold them, with the vacuum along +z. The minima and saddles are r²SCAN+rVV10's. The slab is periodic in its plane, so two bonded atoms may be printed a cell apart.", "the path's start": "As43 3.99 -1.36 12.30; As45 7.97 -1.40 12.23; Ga49 3.29 -0.12 14.30; Ga51 8.06 0.22 14.04; As55 7.11 -0.53 16.15; As57 9.90 1.71 14.44; As59 1.76 1.68 14.51; F61 3.35 -1.37 15.57; H62 7.51 -1.98 16.18; F63 6.57 1.50 13.46; H64 8.19 -0.01 17.06; F65 4.68 0.96 15.45; H66 5.35 0.37 15.90", "the saddle": "As43 3.98 -1.32 12.34; As45 7.96 -1.43 12.20; Ga49 3.37 -0.06 14.39; Ga51 8.11 0.24 13.93; As55 7.10 -0.49 16.04; As57 9.91 1.71 14.45; As59 1.75 1.69 14.51; F61 3.28 -1.41 15.56; H62 7.09 -1.96 16.30; F63 6.61 1.49 13.42; H64 7.91 0.02 17.19; F65 4.70 0.91 15.35; H66 5.62 0.21 15.92", "the path's end": "As43 3.98 -1.33 12.33; As45 7.95 -1.44 12.19; Ga49 3.53 -0.02 14.40; Ga51 8.05 0.27 13.88; As55 6.94 -0.60 15.98; As57 9.91 1.65 14.50; As59 1.81 1.65 14.54; F61 3.50 -1.38 15.59; H62 7.89 -1.53 16.69; F63 6.71 1.56 13.32; H64 6.77 0.45 17.04; F65 4.98 0.87 15.04; H66 5.65 -1.36 16.04"}, "run_times": ["search for the lowest product with the learned potential PET-MAD and D3(BJ), 3 runs (62 to 66 atoms): 114 to 171 s each on 16 vCPUs (AMD EPYC).", "r²SCAN+rVV10 relaxation in VASP, with the learned potential PET-MAD choosing the steps, 17 runs (60 to 66 atoms): 559 to 1,770 s each on 32 vCPUs (AMD EPYC, Intel Xeon).", "r²SCAN+rVV10 single point in VASP, after a rough start in RPBE, 22 runs (60 to 66 atoms): 311 to 736 s each on 32 vCPUs (AMD EPYC, Intel Xeon).", "r²SCAN+rVV10 relaxation of a molecule in VASP, with the learned potential PET-MAD choosing the steps, 3 runs (2 to 4 atoms): 97 to 141 s each on 8 vCPUs (AMD EPYC).", "r²SCAN+rVV10 single point of a molecule in VASP, after a rough start in RPBE, 3 runs (2 to 4 atoms): 94 to 115 s each on 8 vCPUs (AMD EPYC).", "relaxations with the learned potential PET-MAD and D3(BJ), 2 runs (62 to 64 atoms): 131 to 160 s each on 8 vCPUs (AMD EPYC).", "search for the step's paths with the learned potential PET-MAD and D3(BJ) (66 atoms): 721 s on 16 vCPUs (AMD EPYC).", "starts for a second search with the learned potential PET-MAD and D3(BJ) (66 atoms): 173 s on 8 vCPUs (AMD EPYC).", "searches for saddles and their ends with a learned potential, and not DFT (66 atoms): 24 s on one shared H100.", "single points on a second search's paths with the learned potential PET-MAD and D3(BJ) (66 atoms): 115 s on 4 vCPUs (AMD EPYC).", "r²SCAN+rVV10 search for saddles and their ends in VASP, with the learned potential PET-MAD choosing the steps (66 atoms): 8,155 s on 32 vCPUs (Intel Xeon).", "first guesses at the step's saddles with the learned potential PET-MAD and D3(BJ) (66 atoms): 78 s on 16 vCPUs (Intel Xeon).", "relaxations with a learned potential, and not DFT (62 atoms): 20 s on one shared H100.", "checks of the proposed structures with the learned potential PET-MAD and D3(BJ) (66 atoms): 43 s on 8 vCPUs (AMD EPYC).", "r²SCAN+rVV10 relaxation in VASP, by BFGS steps, 2 runs (62 to 64 atoms): 2,191 to 2,772 s each on 32 vCPUs (AMD EPYC, Intel Xeon).", "rev-vdW-DF2 single point in VASP, after a rough start in RPBE, 7 runs (62 to 66 atoms): 214 to 403 s each on 32 vCPUs (AMD EPYC, Intel Xeon).", "RPBE single point in VASP, after a rough start in RPBE, 7 runs (62 to 66 atoms): 185 to 452 s each on 32 vCPUs (AMD EPYC).", "HSE06-D3(BJ) single point in VASP, after a rough start in RPBE, 7 runs (62 to 66 atoms): 2,037 to 4,229 s each on 32 vCPUs (AMD EPYC, Intel Xeon).", "rev-vdW-DF2 single point of a molecule in VASP, after a rough start in RPBE, 2 runs (2 to 4 atoms): 34 to 37 s each on 8 vCPUs (AMD EPYC, Intel Xeon).", "RPBE single point of a molecule in VASP, after a rough start in RPBE, 2 runs (2 to 4 atoms): 18 to 20 s each on 8 vCPUs (AMD EPYC, Intel Xeon).", "HSE06-D3(BJ) single point of a molecule in VASP, after a rough start in RPBE, 2 runs (2 to 4 atoms): 23 to 30 s each on 8 vCPUs (AMD EPYC, Intel Xeon).", "r²SCAN+rVV10 force constants by finite differences in VASP, 5 runs (62 to 66 atoms): 7,098 to 13,711 s each on 32 vCPUs (AMD EPYC, Intel Xeon).", "r²SCAN+rVV10 force constants by finite differences in VASP, 2 runs (2 to 4 atoms): 263 to 602 s each on 8 vCPUs (AMD EPYC, Intel Xeon)."]}